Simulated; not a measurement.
{"formula": "K2IrBr2F4", "space_group": "C2/m", "property": "refractive index and optical absorption", "method": {"name": "r²SCAN by independent particles, moved to HSE06's gap, without excitons, local fields, phonons or spin–orbit coupling", "program": "dft", "known_error": "We have no test on magnets, and in our tests on 54 other crystals with direct gaps over 1.2 eV, it missed the refractive index measured below the gap by 3% on average."}, "notes": ["Spin–orbit coupling, which is left out, may change the gap and this spectrum.", "The onsets share the error of HSE06's gap. In our one test on a magnet of a 4d or 5d metal HSE06's gap was about 2 eV wider than the measured one, and in 44 magnetic insulators of 3d metals it missed by 0.7 eV on average.", "Coordinates of k are in the reciprocal axes of the conventional cell.", "The remaining notes are on the crystal's structure and ground state.", "The magnetic orders were compared without spin–orbit coupling, which is strong on Ir, and can change which is lowest.", "r²SCAN can choose the wrong magnetic order, or give one to a crystal that really has none."], "caution": "Some of these results are doubtful; see the notes after them.", "structure": {"cell": {"a": 10.744, "b": 6.497, "c": 7.04, "beta": 125.26}, "sites": [["K", "4i", 0.2583, 0, 0.8171], ["Ir", "2a", 0, 0, 0], ["Br", "4i", 0.2708, 0, 0.3448], ["F", "8j", 0.0524, 0.2114, 0.8634]], "relaxed_in": "r²SCAN", "starting_structure": "a calculated one, made by putting other elements into a structure from the Materials Project or the Crystallography Open Database and relaxing it with the learned potential PET-OMat"}, "values": {"refractive_index_at_long_wavelengths": 1.71, "electronic_permittivity": 2.92, "refractive_index_at_589_nm": 1.73, "refractive_index_at_589_nm_by_polarisation": {"along b": 1.62, "at 17° from c": 1.62, "at 52° from a": 1.93}, "birefringence_at_long_wavelengths": 0.25, "birefringence_at_589_nm": 0.309, "abbe_number": null, "onset_of_direct_absorption_at_1_per_μm_eV": 1.96, "onset_above_band_gap_eV": 0.15, "onset_of_direct_absorption_at_10_per_μm_eV": 5.03, "direct_absorption_at_589_nm_per_μm": 0.69, "efficiency_of_an_ideal_solar_cell_0.5_μm_thick_by_direct_absorption_percent": 6.8}, "ground_state": {"method": "r²SCAN", "program": "dft", "energy_above_hull_meV_per_atom": 21, "magnetic_order": "ferromagnetic", "kind_of_order_is_decided_in_this_method": false}, "notes_on_the_results": {"notes": ["Every transition is moved up by 1.31 eV, which makes the least direct gap 1.81 eV, as in HSE06. That is also its band gap.", "The transition across r²SCAN's least direct gap, at the zone-boundary point k = (1, 0, 0), is forbidden or nearly so: its Kane energy 2|p|²/m is under 0.01 eV. No transition at that point up to 3.0 eV higher has a mean Kane energy of 1 eV.", "Some polarisation reaches 1 per μm at 1.93 eV, but from 2.27 to 3.36 eV none does, and only at 3.93 eV do they all. The first polarisation lies at 6° from a and the last at 19° from c, 68° apart. In between, the strongest absorption falls back to 0.00 per μm, at 2.48 eV.", "Up to 9 eV, the mean ε₂, smoothed by 0.1 eV, has peaks of 0.28 at 4.1 eV and 6.6 at 5.9 eV.", "Light of 589 nm lies above the direct gap, so the index there is the real part of a complex one, which we haven't tested and which can change fast with the wavelength. The mean index doesn't rise from 656 nm to 486, where it is 1.77 and 1.76, so it has no Abbe number.", "Sunlight (AM1.5G) offers 19.4 mA/cm² above the band gap of 1.81 eV, of which a film 500 nm thick on a mirror, with no reflection at its front, absorbs 5.0. With only the radiative loss of a perfect absorber with that gap, a film's efficiency would be 6.8%. That is as uncertain as the absorption near the edge.", "The shift exceeds the gap that it corrects, so the strength of the absorption near the edge is uncertain. Where that absorption is strong, the index is uncertain too, even at long wavelengths. In a magnet one shift for all transitions is crude, and those within an ion's own shell, which colour many such crystals, are missing. If p, d or f levels of Ir form a band edge, spin–orbit coupling mixes them, which can brighten a weak or forbidden transition, though not one that parity forbids, and can shrink the spread between polarisations.", "A weaker band lies below the main absorption, and the onset at 1 per μm may be either's.", "The remaining notes are on the crystal's structure and ground state.", "The magnetic order is undecided, since the lowest states are too close to rank with confidence.", "The gap depends on the order: in r²SCAN and on the same k-points, another state, with opposed spins and no net moment, has a gap that is 0.09 eV wider.", "Without a U, the gap in r²SCAN of a compound with moments on an open d shell can be several times too narrow."]}, "run_times": {"this_property": ["HSE06 single point with band energies (9 atoms, 45 k-points, bands at 5 k-points, spin-polarised): 30 s on 16 vCPUs (Intel Xeon).", "r²SCAN single point with independent-particle optics (9 atoms, 6×6×6 k-mesh, 83 bands, k·p interpolation between the k-points, spin-polarised): 56 s on 16 vCPUs (Intel Xeon).", "r²SCAN single point with independent-particle optics (9 atoms, 6×6×6 k-mesh, 1 k-point for the optics, 17 empty bands, spin-polarised): 23 s on 16 vCPUs (Intel Xeon).", "Together these used 29 vCPU-minutes."]}}